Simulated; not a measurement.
{"formula": "Hf3TiO8", "space_group": "P-1", "property": "effective masses", "method": {"name": "r²SCAN without spin–orbit coupling or phonons, as the bare bands' conductivity masses, averaged over each edge's carriers at 300 K", "program": "The DFT code and BoltzTraP2 26.3.1"}, "notes": ["A carrier's mass is the harmonic mean over directions.", "The distance to the next band is the least at one k-point, among the states within 0.1 eV of the edge.", "Coordinates of k are in the reciprocal axes of the conventional cell.", "The remaining notes are on the crystal's structure and ground state.", "In a wide-gap oxide of Ti, V, Nb, Ta, Mo or W, the gap in r²SCAN is typically 0 to 15% below the measured edge of absorption, by our tests."], "caution": "Some of these results are doubtful; see the notes after them.", "values": {"electron_mass_mₑ": 15, "electron_masses_by_direction_mₑ": {"at 30° from the normal to the ab plane": 7.0, "at 37° from the normal to the bc plane": 30, "at 44° from b": 36}, "electron_density_of_states_mass_mₑ": 15, "effective_density_of_conduction_states_at_300_K_per_cm3": 1.5e+21, "conduction_bottom_at": "near k = (0.12, 0.33, −0.39)", "distance_to_the_next_conduction_band_eV": 0.0, "hole_mass_mₑ": 2.8, "hole_masses_by_direction_mₑ": {"at 41° from the normal to the ab plane": 1.8, "at 42° from b": 2.2, "at 10° from the normal to the bc plane": 14}, "hole_density_of_states_mass_mₑ": 4.6, "effective_density_of_valence_states_at_300_K_per_cm3": 2.5e+20, "valence_top_at": "Γ", "distance_to_the_next_valence_band_eV": 0.06}, "structure": {"cell": {"a": 5.044, "b": 5.26, "c": 10.203, "alpha": 90.66, "beta": 90.83, "gamma": 99.17}, "sites": [["Hf", "2i", 0.2154, 0.2859, 0.4804], ["Hf", "2i", 0.2183, 0.2916, 0.9786], ["Hf", "2i", 0.2201, 0.794, 0.7704], ["Ti", "2i", 0.2484, 0.7938, 0.2731], ["O", "2i", 0.0391, 0.0346, 0.6243], ["O", "2i", 0.0505, 0.0217, 0.1219], ["O", "2i", 0.0613, 0.533, 0.6248], ["O", "2i", 0.0633, 0.5293, 0.1342], ["O", "2i", 0.4273, 0.6471, 0.407], ["O", "2i", 0.426, 0.6567, 0.9168], ["O", "2i", 0.4337, 0.137, 0.3383], ["O", "2i", 0.4449, 0.16, 0.8323]], "relaxed_in": "r²SCAN", "starting_structure": "an ordered model of a disordered alloy, made by putting other elements into a structure from the Materials Project or the Crystallography Open Database and relaxing it with the learned potential PET-OMat"}, "ground_state": {"method": "r²SCAN", "program": "dft", "energy_above_hull_meV_per_atom": 27, "magnetic_order": "none"}, "notes_on_the_results": {"on_the_method": {"known_error": "We have no test on bands as narrow as its electrons', whose masses depend strongly on the functional, and whose real carriers often hop as small polarons, while in our tests the holes' masses of nine semiconductors were 13% off HSE06's."}}, "run_times": {"this_property": ["r²SCAN single point with band energies, 5 runs (24 atoms, 40 k-points): from 17 s (bands at 98 k-points) to 36 s (bands at 320 k-points) on 16 vCPUs (AMD EPYC), summing to 2.3 min.", "r²SCAN single point with band energies (24 atoms, 40 k-points, bands at 1 k-point): 17 s on 4 vCPUs (AMD EPYC).", "BoltzTraP2, band interpolation and Boltzmann transport (24 atoms, 10 bands, 626 irreducible k-points): 9 s on 4 vCPUs (Intel Xeon).", "Together these used 39 vCPU-minutes."]}}